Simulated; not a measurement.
{"formula": "NiBSe3", "space_group": "C2/m", "property": "magnetic ground state among collinear orders", "method": {"name": "r²SCAN+rVV10", "program": "dft", "known_error": "On insulators without a U in our tests, it told rightly whether a magnet has a net moment or is an antiferromagnet in 124 of 135, missed measured ordered moments by 0.4 μB on average, and gave an order to 9 of 22 that really have none. Its competing phases and elements may have used one too. Put on one zero, their energies agreed within 0.13 meV per atom in nine of ten, but about one magnetic run in fifty ended in another state."}, "caution": "Some of these results are doubtful; see the notes after them.", "values": {"magnetic_order": "none", "kind_of_order_is_decided_in_this_method": true, "net_moment_μB_per_formula_unit": 0.0}, "structure": {"cell": {"a": 5.802, "b": 10.04, "c": 6.479, "beta": 107.37}, "sites": [["Ni", "4g", 0, 0.1666, 0], ["B", "4i", 0.4543, 0, 0.8637], ["Se", "4i", 0.2383, 0, 0.2329], ["Se", "8j", 0.2473, 0.3298, 0.2311]], "relaxed_in": "r²SCAN+rVV10", "starting_structure": "a calculated one, made by putting other elements into a structure from the Materials Project or the Crystallography Open Database and relaxing it with the learned potential PET-OMat"}, "ground_state": {"method": "r²SCAN+rVV10", "program": "dft", "energy_above_hull_meV_per_atom": 27}, "notes_on_the_results": {"notes": ["No lower state came from starting with parallel spins.", "In r²SCAN+rVV10, a gap as narrow as this crystal's is often half the real one, or less."]}}